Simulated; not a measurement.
{"formula": "Li2Mn2CrO6", "space_group": "P2_1", "property": "Bader charges", "method": {"name": "r²SCAN+U (U = 1.7 eV on Mn and 1 eV on Cr), with Bader's analysis of the density", "program": "our DFT code", "known_error": "In our tests on over 100 crystals, our DFT code's and VASP's mean charges of an element differed by 0.01 e in the median, and by about 0.3 e at most, in perchlorates, where our DFT code's match a calculation with all the electrons."}, "notes": ["Sites are numbered by element in the order of the structure's list, and are given only where an element's atoms differ by 0.05 e or more.", "A Bader charge is not an oxidation state: in a salt it's usually smaller, and in an alloy it also counts how the atoms share the space.", "Our own script averages the atoms' charges, and gives any maximum of the density on a bond between two like atoms of a non-metal or metalloid to those atoms.", "The remaining notes are on the crystal's structure and ground state.", "In our tests on oxides, the gap in r²SCAN with a U missed measured ones by 0.5 eV on average, and was about as often too wide as too narrow.", "r²SCAN+U can choose the wrong magnetic order, or give one to a crystal that really has none."], "values": {"mean_charges_e": {"Li": 0.91, "Mn": 1.87, "Cr": 1.85, "O": -1.24}, "charges_of_unlike_sites_e": {"Mn1": 1.79, "Mn2": 1.96, "O1": -1.25, "O2": -1.2, "O3": -1.2, "O4": -1.24, "O5": -1.25, "O6": -1.27}, "mean_basin_volumes_Å3": {"Li": 3.2, "Mn": 7.2, "Cr": 7.8, "O": 13.5}}, "structure": {"cell": {"a": 4.936, "b": 9.945, "c": 5.085, "beta": 118.86}, "sites": [["Li", "2a", 0.0332, 0, 0.2855], ["Li", "2a", 0.3313, 0.5035, 0.4055], ["Mn", "2a", 0.0063, 0.2399, 0.9015], ["Mn", "2a", 0.3337, 0.2441, 0.5647], ["Cr", "2a", 0.336, 0.7482, 0.77], ["O", "2a", 0.0016, 0.6404, 0.4502], ["O", "2a", 0.0242, 0.3467, 0.2509], ["O", "2a", 0.316, 0.3445, 0.8804], ["O", "2a", 0.3303, 0.6429, 0.1085], ["O", "2a", 0.3545, 0.1347, 0.2746], ["O", "2a", 0.3572, 0.8525, 0.4507]], "relaxed_in": "r²SCAN+U (U = 1.7 eV on Mn and 1 eV on Cr)", "starting_structure": "a calculated one from the Alexandria database"}, "ground_state": {"method": "r²SCAN+U", "program": "our DFT code", "energy_above_hull_meV_per_atom": 73, "magnetic_order": "antiferromagnetic"}, "run_times": {"this_property": ["Our DFT code, r²SCAN+U single point with Bader charges (44 atoms, 96 k-points, spin-polarised): 3.1 min on 16 vCPUs (Intel Xeon)."]}}